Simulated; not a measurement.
{"formula": "AgInSe2", "space_group": "I-42d", "property": "relaxed structure and ground state", "method": {"name": "PBE+D3", "program": "dft", "in_general": "The crystal is relaxed with density functional theory in a plane-wave PAW code, using PBE+D3, with spin. That is PBE, a GGA functional, with the D3(BJ) correction for dispersion forces. DFT starts from a learned potential's guess (PET-MAD or PET-OMat) where that lies near the starting structure, and from the starting structure too where the guess goes far. A few collinear magnetic orders are tried wherever a moment survives, and the relaxation keeps the starting symmetry unless such an order lowers it. All this is at 0 K, for perfectly ordered crystals, without zero-point energy, spin–orbit coupling or a Hubbard U."}, "values": {"volume_Å3_per_atom": 27.75, "density_g_per_cm3": 5.69, "formation_energy_eV_per_atom": -0.35, "band_gap_eV": 0.0, "magnetic_order": "none"}, "structure": {"cell": {"a": 6.113, "c": 11.879}, "sites": [["Ag", "4a", 0, 0, 0], ["In", "4b", 0, 0, 0.5], ["Se", "8d", 0.2519, 0.25, 0.125]], "relaxed_in": "PBE+D3", "starting_structure": "a measured one from the Crystallography Open Database", "before_relaxation": {"space_group": "I-42d", "cell": {"a": 6.104, "c": 11.712}, "sites": [["Ag", "4a", 0, 0, 0], ["In", "4b", 0, 0, 0.5], ["Se", "8d", 0.2585, 0.25, 0.125]]}}, "measured": ["Measured at an unlisted temperature: a = 6.104 Å and c = 11.712 Å (Japanese Journal of Applied Physics 19, 85, 1980; COD 1509409). The relaxed volume is 1.7% larger. In the measured cell, the relaxed fractional coordinates put every atom within 0.04 Å of its measured place."], "notes_on_the_results": {"notes": ["Relaxed AgInSe₂: space group I-42d, 8 atoms in the primitive cell, 27.75 Å³ per atom, 5.69 g/cm³", "Neighbours: Ag has 4 Se at 2.63 Å [AgSe₄ tetrahedron]. In has 4 Se at 2.62 Å [InSe₄ tetrahedron]. Se has 2 In at 2.62 Å and 2 Ag at 2.63 Å.", "Formation energy: −0.350 eV per atom, from fcc Ag (space group Fm-3m), fcc In (space group Fm-3m, not its usual form) and trigonal Se (space group P3_121).", "Magnetism: no moments. No lower state came from starting with parallel spins.", "Band gap (PBE+D3): none, or under 0.05 eV, as the valence and conduction bands touch or nearly do. They are at most 0.01 eV apart, and the search goes no further. The density of states at the Fermi level, averaged over about 0.1 eV, is under 0.02 per eV per atom."]}, "run_times": {"this_calculation": ["PBE+D3 single point, 5 runs (8 atoms): from 4 s (147 k-points, light settings) to 16 s (147 k-points, spin-polarised, light settings) on 4 vCPUs (AMD EPYC), summing to 48 s.", "PBE+D3 relaxation (8 atoms, 200 k-points, 6 steps): 33 s on 4 vCPUs (AMD EPYC).", "PBE+D3 single point with band energies, 3 runs (8 atoms, 200 k-points): from 6 s (bands at 3 k-points) to 22 s (bands at 112 k-points) on 4 vCPUs (AMD EPYC), summing to 35 s.", "PBE+D3 single point with band energies (8 atoms, 200 k-points, bands at 302 k-points): 18 s on 16 vCPUs (AMD EPYC).", "s-dftd3, D3 dispersion energies at several volumes (8 atoms): 1 s on 4 vCPUs (AMD EPYC).", "Together these used 13 vCPU-minutes."]}}